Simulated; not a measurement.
{"formula": "Ca4ZnO5", "space_group": "I4", "property": "vacancy", "of": {"defect": "Ca vacancy", "charge": 0}, "method": {"name": "r²SCAN supercell, relaxed in a fixed cell", "program": "dft", "known_error": "In 25 pure metals the vacancy's energy was 0.3 eV from the measured one on average and up to 1.1 eV off, and five vacancies other than O's in compounds with a gap were 0.2 to 1.1 eV too low; no alloy or metallic compound was checked, and of magnetic compounds only two oxides, whose O vacancies were 0.3 and 0.9 eV too high."}, "notes": ["It is in a supercell of 80 atoms that repeats every 10.4 Å.", "In the compound the chemical potential of Ca is at most its element's, and wherever it is lower, the vacancy costs less by as much.", "Only the neutral defect was calculated, though in a crystal with a gap a charged one may cost less.", "The remaining notes are on the crystal's structure and ground state.", "The gap in r²SCAN is typically 20 to 30% too narrow, by our tests."], "caution": "Some of these results are doubtful; see the notes after them.", "values": {"formation_energy_with_its_atom_put_in_its_element_eV": 8.74, "element_as": "fcc Ca (space group Fm-3m)", "change_of_net_moment_muB": 0.0}, "structure": {"cell": {"a": 7.385, "c": 4.776}, "sites": [["Ca", "8c", 0.1011, 0.2965, 0], ["Zn", "2a", 0, 0, 0.4659], ["O", "2a", 0, 0, 0.0358], ["O", "8c", 0.0942, 0.2891, 0.5036]], "relaxed_in": "r²SCAN", "starting_structure": "a calculated one from the Alexandria database"}, "ground_state": {"method": "r²SCAN", "program": "dft", "energy_above_hull_meV_per_atom": 61, "magnetic_order": "none"}, "notes_on_the_results": {"notes": ["With no atom moved, it would take 10.36 eV in a run without spin, and perhaps far less with spin.", "Relaxing moves the nearest atoms: 6 O by between 0.55 Å inwards and 0.32 Å outwards. That counts only the distance from the site, and the whole move is up to 1.81 Å. The distances that shorten by 0.4 Å or more, to under 3.6 Å, are 1 Ca–Zn from 3.44 to 3.01 Å, 2 O–Zn from 2.72 to 2.01 Å, 2 Ca–O from 3.98 to 2.68 Å, 1 O–O from 3.17 to 1.50 Å, 1 O–Zn from 2.72 to 2.28 Å, 2 Ca–O from 5.17 to 3.56 Å and 1 more, which may include new bonds.", "The crystal's gap in r²SCAN is 3.88 eV, and the vacancy leaves 2.0 empty states in it, about 3.4 eV above the valence band. Its filled levels lie up to about 0.2 eV above the valence band.", "The vacancy is set against the supercell relaxed without it, which lies 0.04 eV above the undistorted crystal. One Ca lies 7.4 Å away, about as far as the supercell reaches, yet its bond to one O, which is 5.1 Å from the defect, goes from 2.44 to 2.31 Å. So the distortion may be that of the defect and its copies together, and a lone one's may differ. A learned potential (PET-OMat) gave DFT its first guess, and found no other low minimum by pushing the atoms around this vacancy. Four further starting structures for DFT had a new bond between two of the vacancy's anions. One of those gave the lowest form. Also relaxed: the same site from its first guess, 0.01 eV higher (its largest move is Zn's 0.45 Å); the same site from a starting structure with bonded anions, 0.27 eV higher (its largest move is O's 1.84 Å, its shortest new contact is O–O at 1.50 Å and its highest filled level lies about 0.5 eV above the valence band); the same site from a starting structure with bonded anions, 0.57 eV higher (its largest move is O's 2.88 Å, its shortest new contact is O–O at 1.49 Å and its highest filled level lies about 0.3 eV above the valence band); the same site from a starting structure with bonded anions, 0.85 eV higher."]}, "run_times": {"this_property": ["The learned potential PET-OMat, relaxations of a supercell with a vacancy (79 atoms, 1 defect position): 77 s on 16 vCPUs (AMD EPYC).", "r²SCAN relaxation in a fixed cell, 9 runs (9 k-points): from 30 s (79 atoms, 5 steps) to 2.3 min (79 atoms, spin-polarised, 5 steps) on 16 vCPUs (AMD EPYC), summing to 11 min.", "r²SCAN single point, 21 runs: from 29 s (79 atoms, 9 k-points) to 97 s (79 atoms, 16 k-points, spin-polarised) on 16 vCPUs (AMD EPYC), summing to 20 min.", "r²SCAN single point, 2 runs (10 atoms): 8 s (72 k-points) and 15 s (128 k-points) on 4 vCPUs (AMD EPYC).", "Together these used 8.5 vCPU-hours.", "Its runs, timed or not, include those on the perfect crystal, but not any shared ones behind its element's energy."]}}